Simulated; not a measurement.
{"formula": "NaAuO", "space_group": "I4/mmm", "property": "electric field gradients and quadrupole couplings", "method": {"name": "r²SCAN", "program": "dft", "known_error": "These runs use's own PAW data, which differ from the ground state's."}, "notes": ["The gradients are for atoms at rest. Vzz is the tensor's principal value of largest size. A coupling is the size of eQVzz/h, for the isotope's tabulated quadrupole moment Q (Stone, IAEA, INDC(NDS)-0833, 2021).", "Spin–orbit coupling is left out, which can move the gradients at and beside Au. In our tests it moved some heavy elements' by next to nothing, and Bi's in Bi₂Se₃ by over half.", "The remaining notes are on the crystal's structure and ground state.", "In our tests on compounds of Rh, Ir, Pd, Pt or Au with oxygen or a halogen, the gap in r²SCAN was typically 30 to 50% narrower than HSE06's, which may itself be too wide.", "With spin–orbit coupling a gap in r²SCAN is usually too narrow, so it needn't be nearer the real one than the gap without."], "structure": {"cell": {"a": 9.278, "c": 4.697}, "sites": [["Na", "8i", 0.3297, 0, 0], ["Au", "8h", 0.3383, 0.3383, 0], ["O", "8j", 0.1891, 0.5, 0]], "relaxed_in": "r²SCAN", "starting_structure": "a calculated one, made by putting other elements into a structure from the Materials Project or the Crystallography Open Database and relaxing it with the learned potential PET-OMat"}, "values": {"sites": {"Na": {"Vzz_1e21_V_per_m2": -1.54, "asymmetry": 0.48, "isotope": "23Na", "quadrupole_coupling_size_MHz": 3.87, "highest_NQR_line_MHz": 2.01}, "Au": {"Vzz_1e21_V_per_m2": -36.5, "asymmetry": 0.18, "Vzz_axis": "at right angles to c (towards a neighbouring O)", "isotope": "197Au", "quadrupole_coupling_size_MHz": 483, "highest_NQR_line_MHz": 243}, "O": {"Vzz_1e21_V_per_m2": -11.1, "asymmetry": 0.27, "isotope": "17O", "quadrupole_coupling_size_MHz": 6.88, "highest_NQR_line_MHz": 2.03}}}, "ground_state": {"method": "r²SCAN", "program": "dft", "energy_above_hull_meV_per_atom": 3, "magnetic_order": "none"}, "notes_on_the_results": {"notes": ["By Löwdin's projections in the DFT code, Au's d orbitals hold 9.55 electrons, and dxy + dx²−y² − (dxz + dyz)/2 − dz² is +0.40, with z along the axis of Vzz. These counts move charge from anions to cations, so they compare only between sites with like neighbours, and to about 0.03 electron. A positive imbalance makes Vzz more positive, but uneven p orbitals, which aren't counted, often outweigh it.", "The gradient at Au is less sure than the known error says. Those of linear gold(I) were 11 to 38% too small, and those of square-planar gold(III) up to 1.9 mm/s off, most of all where the measured one is near zero."]}, "run_times": {"this_property": ["r²SCAN single point with electric field gradients (12 atoms, 180 k-points): 8 s on 4 vCPUs (Intel Xeon).", "r²SCAN single point (12 atoms, 180 k-points): 22 s on 4 vCPUs (Intel Xeon).", "Together these used 2.0 vCPU-minutes."]}}